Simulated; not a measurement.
{"kind": "the pinning of a ferroelectric domain wall by a point defect", "material": "AlN", "phase": "wurtzite (P6₃mc), whose non-polar parent has flat hexagonal layers. That phase is assumed, and needn't be the stable one, nor switch in practice", "condition": "a bulk crystal strained across its polar axis, by +4% in both directions, with c relaxed, as in a film", "wall": "180° wall on (10-10), the zigzag inversion boundary IDB*", "defect": "Si in place of Al, with a charge of +1", "site": "at (0.333, 0.667, 0) of the non-polar parent's cell", "method": "Plane-wave PAW DFT at 0 K, with no applied field and no zero-point energy, in our DFT code, whose builds are named with the runs below. The main method is r²SCAN+rVV10, on whose forces the structures were relaxed. The periodic cell has 216 sites and two walls, and is 25 Å long. Its vectors are held at the clean cell's, midway through a step. The defect repeats every 9.7 Å along the wall, one to 94 Å², and every energy is for that area. A uniform background balances its charge, with no correction. Its images make a charged sheet, whose field can attract a wall that is more polarisable than a domain. One wall was put at 4 places, 2.8 Å apart. At each, the defect began on its own site, wherever the switching had carried that, and its diffusion wasn't searched. Deep in a domain the defect lies 7.5 Å or more from either wall. Each time DFT relaxed it, the learned potential PET-MAD then relaxed 11 shaken copies, and DFT tried the lowest other forms that it found, and those from the wall's other places, if any. A wall's stated distance leaves out any slide or lean of under a fifth of a step. At its lowest place, the host's moves and any empty site count from a clean cell whose wall lies only about there, which can shift them by 0.1 Å or more. A climbing elastic band joins each place to the next. It began on the clean wall's path, and on another too where PET-MAD found a lower one from other orders of the moving rows. The wall was held flat, so that all the rows of atoms in one plane reverse together, and PET-MAD proposed the band's steps. A wall that moves row by row meets lower barriers. The values in r²SCAN, PBEsol, LDA and HSE06 are single points on the main method's structures, stretched to each one's own lattice, which tend to agree better than separate relaxations would. Our DFT code's energies are on a shifted 2×2×1 k-mesh, at a cutoff of 540 eV (510 in HSE06). Its search for lower electronic states was on for each of those points, which were closed shells, without spin.", "numerical_checks": "For 55 cases in AlN, GaN and ZnO, a cell of 1.5 or 2 times the area, with longer columns, changed 54 bindings by 0.012 eV on average (7% of their mean size, and 0.15 eV at most, though some under 0.04 eV rose by half or more), and one by 0.22 eV, or 46% (GaN's N vacancy with a charge of +3, which took another form in the wider cell). But the barrier through the defect, less the clean wall's, fell in 46 of the 47 that have one, on average by about 100% of its mean size, and in nine enough to change its sign. For three defects in PbTiO₃, at 2.25 times the area, those two changes were 27% and 87%. For six at HfO₂'s Pbca wall, at twice the area, they were 7% and 104%, and for a charged vacancy the second changed sign. At another of HfO₂'s (010) walls three bindings fell by 8 to 38%, most for a charged vacancy that had held the wall partway through a step. So barriers, and such bindings, hold only for the cell that is named. Other walls of fluorites, and the niobates, hadn't been compared so. In 16 cases VASP's bindings on the same structures differed by 4% on average. Three times as many shaken copies changed none of 15 defects in AlN, HfO₂ and PbTiO₃ by over 1 meV, but shakes can miss a lower form altogether. Only fluorites can have had such starts, and the method says if they did. ", "series": ["The 180° wall on (10-10), the zigzag inversion boundary IDB*, in AlN, a bulk crystal strained across its polar axis, by +4% in both directions, with c relaxed, as in a film, with a defect at (0.333, 0.667, 0) of the non-polar parent's cell, in a supercell of 216 sites, changing the defect", "The 180° wall on (10-10), the zigzag inversion boundary IDB*, in AlN, with Si in place of Al, with a charge of +1, at (0.333, 0.667, 0) of the non-polar parent's cell, changing the biaxial strain"], "lab_check": "No measured barrier or binding energy was found, nor any directly measured wall energy, so those are unchecked. The main method met five of six marks on walls' structure and gap, which were set beforehand. At GaN's (10-10) wall one domain's Ga layers lie 7.5 pm along c from the other's N layers, against a measured 8 ± 1 (7% less), and the wall expands by 4.7 pm, against 0 ± 4, which is the miss (1.7% of the planes' spacing; Labat et al., doi:10.1021/acsnano.5b03857). That plane is lower than (11-20), as is seen. The gap there is unchanged within 0.4%, where luminescence suggests a fall of 0.55% (arXiv:1607.04036). That met its mark only barely, so small changes of a gap shouldn't be trusted. In GaN with 31% Sc, the steps between facing columns are 2% larger for the metals, and 15% smaller for N, than those imaged in a film that its authors modelled at that share (arXiv:2312.08645).", "frame": "The wall lies in the xy plane, with the domain A above it and B below, and a step moves it upwards, so that B grows. From the non-polar parent, A's cations are shifted against its anions towards +x, and B's towards −x, and at a 90° wall both towards +z as well. A row is a line of atoms along x.", "meanings": "The binding energy is how far the lowest of the wall's places lies below the defect deep in the domain that it prefers. It's about zero or negative for a defect that repels the wall. The highest climb is the largest rise from any place to a later one as the wall passes, where steps beyond those calculated are taken to have the clean barrier.", "binding_energy_eV": {"r²SCAN+rVV10": 0.064, "r²SCAN": 0.064, "PBEsol": 0.061, "LDA": 0.061, "HSE06": 0.065}, "energy_deep_in_B_less_that_deep_in_A_eV": {"r²SCAN+rVV10": 0.0, "r²SCAN": 0.0, "PBEsol": 0.0, "LDA": 0.0, "HSE06": 0.0}, "clean_wall's_barrier_eV": {"r²SCAN+rVV10": 2.007, "r²SCAN": 2.039, "PBEsol": 1.765, "LDA": 1.817, "HSE06": 1.975}, "barrier_of_the_step_through_the_defect_upwards_and_downwards_eV": {"r²SCAN+rVV10": [2.501, 2.652], "r²SCAN": [2.541, 2.689], "PBEsol": [2.208, 2.354], "LDA": [2.263, 2.414], "HSE06": [2.487, 2.637]}, "highest_climb_to_pass_the_defect_upwards_and_downwards_eV": {"r²SCAN+rVV10": [2.587, 2.652], "r²SCAN": [2.624, 2.689], "PBEsol": [2.293, 2.354], "LDA": [2.352, 2.414], "HSE06": [2.573, 2.637]}, "agreement": "The methods agree on the sign of the defect's binding energy to the wall, and span 6% of the largest value. The methods agree on the sign of the barrier of the step through the defect, as the mean of its two directions, less the clean wall's, and span 12% of the largest value. The methods agree on the sign of the highest climb to pass the defect, in the harder direction, less the clean wall's barrier, and span 11% of the largest value.", "as_the_wall_passes": {"states": ["defect deep in A", "wall 3.7 Å below the defect", "top of band 1", "wall 0.9 Å below the defect", "top of band 2", "wall 1.9 Å above the defect", "top of band 3", "wall 4.7 Å above the defect", "defect deep in B"], "energies_eV": {"r²SCAN+rVV10": [0.0, 0.02, 1.985, 0.086, 2.587, -0.064, 2.016, -0.01, 0.0], "r²SCAN": [0.0, 0.02, 2.019, 0.083, 2.624, -0.065, 2.049, -0.011, 0.0], "PBEsol": [0.0, 0.016, 1.742, 0.085, 2.293, -0.061, 1.771, -0.009, 0.0], "LDA": [0.0, 0.016, 1.793, 0.09, 2.352, -0.062, 1.823, -0.009, 0.0], "HSE06": [0.0, 0.019, 1.954, 0.085, 2.573, -0.065, 1.983, -0.01, 0.0]}}, "in_r²SCAN+rVV10": {"clean_wall_energy_mJ_per_m2": 208, "single_domain": {"lattice_Å": {"a": 3.228, "c": 4.846}, "tensile_stress_GPa": {"a": 16.4, "c": 0.0}, "change_of_polarisation_as_the_wall_passes_by_Berry_phases_µC_per_cm2": 232.2}, "deep_in_A": {"Si in place of Al": {"distances_to_the_nearest_counter_ions_Å": [1.78, 1.81, 1.81, 1.81, 2.99], "Bader_charge": 3.12}, "furthest_move_of_a_host_atom": "N, by 0.13 Å"}, "deep_in_B": {"Si in place of Al": {"distances_to_the_nearest_counter_ions_Å": [1.78, 1.81, 1.81, 1.81, 2.99], "Bader_charge": 3.12}, "furthest_move_of_a_host_atom": "N, by 0.13 Å"}, "at_the_lowest_of_the_wall's_places": {"Si in place of Al": {"distances_to_the_nearest_counter_ions_Å": [1.78, 1.8, 1.8, 1.81, 3.0], "Bader_charge": 3.13}, "furthest_move_of_a_host_atom": "N, by 0.13 Å"}}, "from_the_last_filled_level_to_the_first_empty_one_on_the_k-mesh_deep_in_A_deep_in_B_and_at_the_lowest_place_eV": {"about": "The charged sheet bends the bands across this cell, which can narrow these by 1 eV or more, and in a squat cell its images can widen them. So they're neither the crystal's gap nor a lone defect's level.", "r²SCAN+rVV10": [4.56, 4.56, 4.51], "HSE06": [5.31, 5.31, 5.26], "with_the_walls_and_no_defect": {"r²SCAN+rVV10": 4.79, "HSE06": 5.54}}, "structure_in_r²SCAN+rVV10": {"about": "The atoms within 3.9 Å of the defect at the lowest of the wall's places, in Å from it.", "atoms": ["Si 0.000 0.000 0.000", "N -1.778 0.000 -0.002", "N 0.513 1.504 0.846", "N 0.513 -1.504 0.846", "N 0.523 0.000 -1.734", "N 2.996 0.000 -0.001", "Al -2.372 1.633 0.921", "Al -2.372 -1.633 0.920", "Al -2.394 0.000 -1.894", "Al 2.466 0.000 -1.847", "Al 2.487 1.595 0.903", "Al 2.487 -1.595 0.903", "Al 0.024 -1.634 -2.787", "Al 0.027 -3.231 -0.019", "Al 0.023 1.635 -2.787", "Al 0.027 3.232 -0.020", "Al 0.618 -1.594 2.860", "Al 0.618 1.595 2.861", "N -1.873 -1.612 -2.787", "N -1.873 1.612 -2.787", "N -1.865 3.226 -0.003", "N -1.865 -3.226 -0.003", "N 0.119 0.000 3.763", "N 0.548 3.231 -1.863", "N 0.548 -3.231 -1.863"]}, "run_times": ["r²SCAN+rVV10 relaxation of the unit cell in our DFT code, with starts or steps proposed by the learned potential PET-MAD, and its Berry phases, 2 runs (4 atoms): 26 to 50 s each on 8 vCPUs (AMD EPYC).", "r²SCAN+rVV10 relaxations and elastic bands of a clean wall in our DFT code, with starts or steps proposed by the learned potential PET-MAD (36 atoms): 492 s on 8 vCPUs (AMD EPYC).", "r²SCAN+rVV10 single points in our DFT code, with a search for lower electronic states (36 atoms): 27 s on 8 vCPUs (AMD EPYC).", "r²SCAN+rVV10 relaxations and elastic bands of the clean wall in the defect's cell, in our DFT code, with starts or steps proposed by the learned potential PET-MAD (216 atoms): 2,561 s on 16 vCPUs (AMD EPYC).", "r²SCAN+rVV10 relaxations of the defect with the wall at one place, in our DFT code, with starts or steps proposed by the learned potential PET-MAD, 6 runs (216 atoms): 115 to 630 s each on 16 vCPUs (AMD EPYC, Intel Xeon).", "r²SCAN+rVV10 relaxations in our DFT code, where the defect's forms at the wall's places differed, from each other's: 11 s on 16 vCPUs (Intel Xeon).", "r²SCAN+rVV10 elastic bands of one step of the wall, in our DFT code, with starts or steps proposed by the learned potential PET-MAD, 3 runs (216 atoms): 793 to 1,800 s each on 16 vCPUs (AMD EPYC, Intel Xeon).", "r²SCAN+rVV10 single points in our DFT code, with a search for lower electronic states, 2 runs (216 atoms): 228 to 414 s each on 16 vCPUs (Intel Xeon).", "r²SCAN relaxation of the unit cell in our DFT code, with starts or steps proposed by the learned potential PET-MAD, and its Berry phases, 2 runs (4 atoms): 22 to 28 s each on 8 vCPUs (AMD EPYC).", "r²SCAN single points in our DFT code, with a search for lower electronic states, 2 runs (216 atoms): 159 to 464 s each on 16 vCPUs (AMD EPYC, Intel Xeon 6975P-C).", "PBEsol relaxation of the unit cell in our DFT code, with starts or steps proposed by the learned potential PET-MAD, and its Berry phases, 2 runs (4 atoms): 20 to 32 s each on 8 vCPUs (AMD EPYC).", "PBEsol single points in our DFT code, with a search for lower electronic states, 2 runs (216 atoms): 250 to 376 s each on 16 vCPUs (Intel Xeon, Intel Xeon 6975P-C).", "LDA relaxation of the unit cell in our DFT code, with starts or steps proposed by the learned potential PET-MAD, and its Berry phases, 2 runs (4 atoms): 17 to 19 s each on 8 vCPUs (AMD EPYC).", "LDA single points in our DFT code, with a search for lower electronic states, 2 runs (216 atoms): 212 to 309 s each on 16 vCPUs (Intel Xeon, Intel Xeon Platinum 8488C).", "HSE06 relaxation of the unit cell in our DFT code, with starts or steps proposed by the learned potential PET-MAD, 2 runs (4 atoms): 19 to 23 s each on 8 vCPUs (AMD EPYC).", "HSE06 single points in our DFT code, with a search for lower electronic states (216 atoms): 3,242 s on 16 vCPUs (Intel Xeon 6975P-C).", "HSE06 single points in our DFT code, with a search for lower electronic states (216 atoms): 105 s on one H100."]}